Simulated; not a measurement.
{"conductor": "Cu (fcc)", "boundary": "Σ5 (210)[001] symmetric tilt boundary", "disorientation_deg": 36.9, "guest": "Ta", "series": ["The resistance that guests add to the Σ5 (210)[001] symmetric tilt boundary of Cu (fcc)", "The resistance that Ta adds to conductors' grain boundaries"], "method": "Landauer transmission at zero bias between two semi-infinite perfect crystals, from plane-wave PAW DFT in our DFT code, in r²SCAN, PBEsol and LAK (the meta-GGA of Lebeda, Aschebrock and Kümmel), all on one structure. The junction's potential comes from a slab of 61 atoms, with about 15 Å or more of each crystal, k-points that span 38 Å or more, a Gaussian smearing of 0.1 eV and no search for lower electronic states. Each crystal's potential comes from a bulk run of its own. The plane waves fade out smoothly around 450 eV in r²SCAN, 360 eV in PBEsol and 570 eV in LAK. The conductance per area, G, is averaged over the electrons' energies at 300 K, with the atoms at rest, and is summed over 1,330 inequivalent k-points in r²SCAN, which the program refined. With G₁ and G₂ the perfect crystals' ballistic conductances, the specific resistance is 1/G − (1/G₁ + 1/G₂)/2, a formula that takes the arriving electrons' directions to be randomised. 1 fΩ m² is 10⁻¹⁵ Ω m². Those sizes and methods are of the cell with 7.0 guests per nm². The clean boundary has the same cutoffs, in its own repeat.", "structure_found_by": "The clean boundary is flat, ordered and at 0 K. 1,082 trials on interatomic potentials, ranked by the learned potential PET-MAD, proposed its forms. r²SCAN relaxed the best in a periodic bicrystal, whose boundaries are about 12 Å apart, and this is the lowest that ended soundly, or the simplest that ties with it. It was then set between two perfect crystals at r²SCAN's lattice, which were held at the offset of that bicrystal's grains, and r²SCAN relaxed the 19 Å between them again, in a slab with about 7 Å or more of each. At 1.17 guests per nm², a learned potential proposed the guest's sites, r²SCAN relaxed 6 of them, and the lowest sound one was taken. Each denser cell starts from that site in a smaller repeat, with no new search, so it needn't be the lowest form at its coverage, and whether it would form wasn't calculated. Every cell was relaxed as a bicrystal with guests at one of its two boundaries, whose grains could part and slide, and then between perfect crystals as the clean one was. The guests are an ordered array, and not a random one. The dilute guest had no moment over 0.1 μB, so no cell has spin.", "tests": "On 15 ordered grain boundaries in 11 conductors, 25 Å of each crystal in the slab changed the resistance by at most 0.5%. Relaxing a region about 10 Å thicker around each of those boundaries changed its resistance by at most 2%. As a second code, SIESTA with TBtrans repeated 200 of our smaller ordered boundaries in PBEsol, on the same structures and by the same formula. Of those, 95 had a guest, and 183 were drawn at random. It gave no result on 2 more. Our DFT code's whole resistance differed from SIESTA's by a median 1.3%, and by at most 20%. In seven null tests, in which the guest was the host's own atom in a shaken supercell, the resistance came within 1.5% of the clean boundary's, and our margin for a real change is twice that. Without the refined run, what the guests add in the main method moved by a median 0.2% of the clean boundary's resistance, and by at most 3%, in 51 cells of 19 cases. A null test at copper's coherent twin was then 3.6% off, so without that run the margin is 7% at a boundary that reflects under a tenth.", "lab_check": "We found no usable measurement of what a known amount of an impurity adds to a boundary's resistance. On elemental metals' clean boundaries this method missed its lab check, as in earlier studies, since real polycrystals resisted up to several times as much.", "the_dilute_site": {"about": "In r²SCAN, PBEsol and RPBE, on r²SCAN's structures, scaled to each method's lattice, at a fixed length and at 0 K. A negative energy favours the boundary over the guest's lowest site in the bulk. In 20 tests, twice the area moved such an energy by about 0.04 eV on average (3 to 6% of the mean size), and by 0.2 eV at most. The lab check above isn't of these energies.", "sort": "in place of Cu", "distance_from_the_boundary's_plane_A": 0.0, "segregation_energy_eV": {"r²SCAN": -0.55, "PBEsol": -0.57, "RPBE": -0.39}}, "by_coverage": [{"guests_per_nm2": 1.17, "guests'_spacing_along_their_rows_and_between_those_A": [8.8, 9.8], "doubts": ["Some of these results are doubtful; see the notes after them."], "results": {"r²SCAN": {"specific_resistance_fOhm_m2": 0.398, "conductance_per_fOhm_m2": 0.7923, "perfect_crystal's_ballistic_conductance_per_fOhm_m2": 1.16, "percent_of_channels_reflected": 31.6, "program's_estimate_of_the_k_sum's_error_in_the_conductance_percent": 0.8}, "PBEsol": {"specific_resistance_fOhm_m2": 0.398, "conductance_per_fOhm_m2": 0.7934, "perfect_crystal's_ballistic_conductance_per_fOhm_m2": 1.16, "percent_of_channels_reflected": 31.6, "program's_estimate_of_the_k_sum's_error_in_the_conductance_percent": 0.8}, "LAK": {"specific_resistance_fOhm_m2": 0.398, "conductance_per_fOhm_m2": 0.7906, "perfect_crystal's_ballistic_conductance_per_fOhm_m2": 1.15, "percent_of_channels_reflected": 31.5, "program's_estimate_of_the_k_sum's_error_in_the_conductance_percent": 0.8}}, "clean_boundary's_specific_resistance_fOhm_m2": {"r²SCAN": 0.141, "PBEsol": 0.139, "LAK": 0.145}, "added_resistance_fOhm_m2": {"r²SCAN": 0.257, "PBEsol": 0.259, "LAK": 0.253}, "added_as_percent_of_the_clean": {"r²SCAN": 182, "PBEsol": 186, "LAK": 175}, "agreement": "All 3 methods with a value have it raise the resistance, by 175% to 186%.", "in_r²SCAN": {"guest's_neighbours_within_1.25_times_its_shortest_bonds_A": {"Cu": [2.65, 2.65, 2.66, 2.66, 2.69, 2.69, 2.7, 2.7, 2.7, 2.7, 2.72, 2.72]}, "widening_over_the_clean_boundary_A": 0.09, "grains'_slide_from_the_start_A": 0.0, "largest_change_in_a_distance_under_3.5_A_from_the_start_A": 0.02, "guest's_Bader_charge_e": 1.24}, "notes_on_the_results": {"doubts": ["In r²SCAN and PBEsol and LAK this cell or the clean one lacks the second, refined self-consistent run, so their difference is less sure."]}}, {"guests_per_nm2": 3.5, "guests'_spacing_along_their_rows_and_between_those_A": [4.4, 6.5], "doubts": ["Some of these results are doubtful; see the notes after them."], "results": {"r²SCAN": {"specific_resistance_fOhm_m2": 0.676, "conductance_per_fOhm_m2": 0.6496, "perfect_crystal's_ballistic_conductance_per_fOhm_m2": 1.16, "percent_of_channels_reflected": 43.9, "program's_estimate_of_the_k_sum's_error_in_the_conductance_percent": 0.7}, "PBEsol": {"specific_resistance_fOhm_m2": 0.675, "conductance_per_fOhm_m2": 0.6506, "perfect_crystal's_ballistic_conductance_per_fOhm_m2": 1.16, "percent_of_channels_reflected": 43.9, "program's_estimate_of_the_k_sum's_error_in_the_conductance_percent": 0.7}, "LAK": {"specific_resistance_fOhm_m2": 0.678, "conductance_per_fOhm_m2": 0.6479, "perfect_crystal's_ballistic_conductance_per_fOhm_m2": 1.15, "percent_of_channels_reflected": 43.9, "program's_estimate_of_the_k_sum's_error_in_the_conductance_percent": 0.7}}, "clean_boundary's_specific_resistance_fOhm_m2": {"r²SCAN": 0.141, "PBEsol": 0.139, "LAK": 0.145}, "added_resistance_fOhm_m2": {"r²SCAN": 0.534, "PBEsol": 0.536, "LAK": 0.533}, "added_as_percent_of_the_clean": {"r²SCAN": 378, "PBEsol": 385, "LAK": 367}, "agreement": "All 3 methods with a value have it raise the resistance, by 367% to 385%.", "in_r²SCAN": {"guest's_neighbours_within_1.25_times_its_shortest_bonds_A": {"Cu": [2.64, 2.64, 2.69, 2.69, 2.7, 2.7, 2.71, 2.71, 2.72, 2.73, 2.73, 2.73]}, "widening_over_the_clean_boundary_A": 0.2, "grains'_slide_from_the_start_A": 0.0, "largest_change_in_a_distance_under_3.5_A_from_the_start_A": 0.15, "guest's_Bader_charge_e": 1.25}, "notes_on_the_results": {"doubts": ["In r²SCAN and PBEsol and LAK this cell or the clean one lacks the second, refined self-consistent run, so their difference is less sure."]}}, {"guests_per_nm2": 7.0, "guests'_spacing_along_their_rows_and_between_those_A": [3.6, 4.0], "doubts": ["Some of these results are doubtful; see the notes after them."], "results": {"r²SCAN": {"specific_resistance_fOhm_m2": 0.965, "conductance_per_fOhm_m2": 0.5468, "perfect_crystal's_ballistic_conductance_per_fOhm_m2": 1.16, "percent_of_channels_reflected": 52.8, "program's_estimate_of_the_k_sum's_error_in_the_conductance_percent": 0.7}, "PBEsol": {"specific_resistance_fOhm_m2": 0.944, "conductance_per_fOhm_m2": 0.5537, "perfect_crystal's_ballistic_conductance_per_fOhm_m2": 1.16, "percent_of_channels_reflected": 52.2, "program's_estimate_of_the_k_sum's_error_in_the_conductance_percent": 0.7}, "LAK": {"specific_resistance_fOhm_m2": 0.975, "conductance_per_fOhm_m2": 0.5433, "perfect_crystal's_ballistic_conductance_per_fOhm_m2": 1.15, "percent_of_channels_reflected": 53.0, "program's_estimate_of_the_k_sum's_error_in_the_conductance_percent": 0.6}}, "clean_boundary's_specific_resistance_fOhm_m2": {"r²SCAN": 0.141, "PBEsol": 0.139, "LAK": 0.145}, "added_resistance_fOhm_m2": {"r²SCAN": 0.824, "PBEsol": 0.805, "LAK": 0.83}, "added_as_percent_of_the_clean": {"r²SCAN": 583, "PBEsol": 578, "LAK": 572}, "agreement": "All 3 methods with a value have it raise the resistance, by 572% to 583%.", "in_r²SCAN": {"guest's_neighbours_within_1.25_times_its_shortest_bonds_A": {"Cu": [2.66, 2.66, 2.66, 2.66, 2.7, 2.7, 2.75, 2.75, 2.75, 2.75, 2.81, 2.81]}, "widening_over_the_clean_boundary_A": 0.38, "grains'_slide_from_the_start_A": 0.01, "largest_change_in_a_distance_under_3.5_A_from_the_start_A": 0.21, "guest's_Bader_charge_e": 1.29}, "notes_on_the_results": {"doubts": ["In r²SCAN and PBEsol and LAK this cell or the clean one lacks the second, refined self-consistent run, so their difference is less sure."]}}], "the_boundary": {"about": "In r²SCAN, for the clean boundary in the periodic bicrystal. A bond joins atoms within 3.05 Å. An atom is disturbed if its neighbours lie, as a root mean square, over a tenth of the shortest bond from their places in either grain.", "lattice_constants_A": [3.576, 3.576, 3.576], "energy_J_m2": 0.999, "excess_volume_A3_per_A2": 0.35, "repeat's_area_A2": 14.3, "the_boundary's_plane_is": "a mirror", "disturbed_atoms_per_nm2": 35.0, "net_bonds_missing_per_nm2": 21.0, "shortest_distances_A": {"bicrystal": {"Cu–Cu": 2.27}, "bulk": {"Cu–Cu": 2.53}}}, "structure_at_7.0_guests_per_nm2": {"guest's_place_among_the_atoms_between_counted_from_0": 11, "repeat_in_the_plane_A": [[3.5757, 0.0, 0.0], [-1.7878, 3.9977, 0.0]], "lower_crystal": {"fills_the_heights_below_A": 2.992, "vectors_A": [[-3.5757, 0.0, 0.0], [-1.7878, -3.9977, 0.0], [-1.7878, -1.5991, 0.7995]], "atoms_A": [["Cu", 0.891, 0.784, 5.791]]}, "atoms_between_A": [["Cu", 0.891, 1.585, 3.387], ["Cu", 0.891, 3.982, 4.195], ["Cu", -0.897, 2.386, 4.989], ["Cu", 0.891, 0.785, 5.788], ["Cu", 0.891, 3.18, 6.599], ["Cu", 2.679, 1.579, 7.39], ["Cu", -0.897, 3.98, 8.193], ["Cu", 0.891, 2.381, 8.982], ["Cu", 2.678, 0.774, 9.816], ["Cu", -0.897, 3.204, 10.632], ["Cu", 0.891, 1.635, 11.343], ["Ta", 2.678, 0.065, 12.534], ["Cu", 0.891, 1.636, 13.727], ["Cu", -0.897, 3.204, 14.437], ["Cu", 2.678, 0.774, 15.253], ["Cu", 0.891, 2.381, 16.088], ["Cu", -0.897, 3.98, 16.876], ["Cu", 2.678, 1.579, 17.679], ["Cu", 0.89, 3.18, 18.47], ["Cu", 0.89, 0.785, 19.281], ["Cu", -0.897, 2.386, 20.081], ["Cu", 0.89, 3.982, 20.874], ["Cu", 0.89, 1.585, 21.682]], "upper_crystal": {"fills_the_heights_above_A": 22.077, "vectors_A": [[3.5757, 0.0, 0.0], [1.7878, 3.9977, 0.0], [1.7878, 1.5991, 0.7995]], "atoms_A": [["Cu", 0.89, 0.784, 19.278]]}}, "run_times": ["r²SCAN relaxation between two leads, in our DFT code, 2 runs (41 atoms): 29 to 82 s each on 16 vCPUs (AMD EPYC, Intel Xeon).", "r²SCAN relaxation of a bicrystal and its third vector, in our DFT code (180 atoms): 149 s on 32 vCPUs (AMD EPYC).", "r²SCAN relaxation of a bicrystal and its third vector, in our DFT code (180 atoms): 12 s on one H200.", "r²SCAN relaxation between two leads, in our DFT code, 2 runs (82 to 246 atoms): 66 to 614 s each on 32 vCPUs (AMD EPYC, Intel Xeon).", "r²SCAN transmission in our DFT code (366 atoms): 362 s on one H100.", "PBEsol transmission in our DFT code (366 atoms): 298 s on one H100.", "LAK transmission in our DFT code (366 atoms): 519 s on one H100.", "r²SCAN transmission in our DFT code, 2 runs (61 atoms): 501 to 1,448 s each on 16 vCPUs (Intel Xeon).", "PBEsol transmission in our DFT code, 2 runs (61 atoms): 533 to 640 s each on 16 vCPUs (AMD EPYC, Intel Xeon).", "LAK transmission in our DFT code, 2 runs (61 atoms): 407 to 1,744 s each on 16 vCPUs (AMD EPYC, Intel Xeon).", "r²SCAN relaxation of a bicrystal and its third vector, in our DFT code, 4 runs (30 to 60 atoms): 8 to 93 s each on 16 vCPUs (AMD EPYC, Intel Xeon).", "r²SCAN transmission in our DFT code (122 atoms): 1,084 s on 32 vCPUs (Intel Xeon).", "PBEsol transmission in our DFT code (122 atoms): 1,252 s on 32 vCPUs (AMD EPYC).", "LAK transmission in our DFT code (122 atoms): 1,530 s on 32 vCPUs (AMD EPYC)."]}